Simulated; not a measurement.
{"molecule": "Ru(cod)", "what": "How (1,5-cyclooctadiene)ruthenium ionises, takes up an electron and breaks into ions, in the gas", "formula": "C8H12Ru", "ligands": {"cod": "1,5-cyclooctadiene"}, "about": "Each species is calculated as one molecule in vacuum, in its lowest form found. Molecules are chosen to fill series, and some have never been made.", "series": ["The ions of M(cod), in the gas", "The ions of RuL (L neutral), in the gas", "The ions of Ru(allyl)ₙ(cod), in the gas", "The ions of Ru(acac)ₙ(cod), in the gas", "The ions of Ru(cod)(CO)ₙ, in the gas", "Ions by the loss of cod from M(cod), in the gas", "Ions by the loss of L from RuL (L neutral), in the gas", "Ions by the loss of cod from Ru(allyl)ₙ(cod), in the gas", "Ions by the loss of cod from Ru(acac)ₙ(cod), in the gas", "Ions by the loss of cod from Ru(cod)(CO)ₙ, in the gas"], "method": {"program": "PySCF 2.15.1, with density fitting. Our own code converges most of its orbitals, by direct minimisation, moves the atoms, and does some of its sums in a faster order.", "structures": "Relaxed in ωB97X-D3(BJ) and def2-TZVP (def2-SVP on C and H past 12 atoms), with core potentials beyond Kr, and with diffuse s and p functions for an anion. Differences of its forces gave the harmonic vibrations. Hirshfeld's charges and spins rest on spherical, spin-restricted Hartree–Fock atoms in their ground configurations, with fractional fillings.", "search": "A neutral's shapes, conformers and spins were searched with the learned potential OrbMol-v2, and then with DFT. Each ion was relaxed in its likely spins, first in def2-SVP, from the neutral's structure, from forms that the potential proposed and, with up to 8 atoms, from stretched and bent ones. It's the lowest form that any start reached, even if its bonds changed. Other isomers weren't searched for, and may lie lower.", "energies": "Differences of single points on those structures, with all electrons and scalar relativity (X2C), in x2c-TZVPPall with diffuse s, p and d functions (on H, x2c-TZVPall with a diffuse s). Each electronic state is the lowest found in ωB97X-D3(BJ), and the other methods start from it. Open shells are unrestricted, and so is a singlet where that was found to lower it. The main method is ωB97M-V, whose VV10 term is added after convergence, and B2GP-PLYP is a double hybrid. Each species has the spin that is lowest in ωB97M-V, unless all three other functionals put another lower. PBE0, and r²SCAN more so, tend to spread a hole or an extra electron too widely, which makes such ions too stable. An anion counts only if it holds its electron, in ωB97M-V and at its own structure, since the energy of one that doesn't depends on the basis.", "shared_terms": "Every method's value includes the same spin–orbit shift, from two-component X2C with Boettger's screening, in a split-valence basis, with 30% exact and 70% non-collinear Slater exchange, whose spin part is scaled where a transition metal's spin would otherwise change. In tests that scaling itself lowered a state by up to 0.14 eV (2% of an ionisation energy), and which states had it isn't recorded. The shift can also miss much of a degenerate level's lowering, which matters most in small radicals of heavy metals. Adiabatic values and thresholds are for 0 K, with the same unscaled zero-point energies. Vertical ones have none. An affinity is positive where the anion lies below the neutral.", "neutrals_whose_search_was_refined_in_PBE0-D3(BJ)_in_dft": ["Ru(cod)", "cod"]}, "checks_against_measurements": ["On 24 measured vertical ionisation energies of transition metals' compounds (d⁰ and d¹⁰ halides and oxides, metallocenes and two carbonyls), ωB97M-V is off by a mean of 0.22 eV (2.3%), which passes the limit of 5% that was set beforehand, as do its trends. It had no case like this one, so this counts as unchecked.", "On 23 measured adiabatic ionisation energies of transition metals' compounds (small oxides, carbonyls, Cp compounds and three monofluorides), ωB97M-V is off by a mean of 0.22 eV (2.9%), which passes the limit of 5% that was set beforehand, as do its trends. It had no case like this one, so this counts as unchecked.", "On 36 measured adiabatic electron affinities of transition metals' compounds (mostly oxides and carbonyls, with only two halides), ωB97M-V is off by a mean of 0.20 eV (9.8%), which passes the limit of 12% that was set beforehand, as do its trends. It had no case like this one, so this counts as unchecked.", "On 14 measured vertical detachment energies (two thirds of them of metal halides' closed-shell anions), ωB97M-V is off by a mean of 0.13 eV (2.7%), but that is too few to judge. It gave no value for 1 more. Its mean signed error is -2.0%, and its largest is 0.22 eV. Its differences between related molecules are 17% off, and 5 of the 5 that are clearly not zero have the right sign. The other methods' mean errors are PBE0-D3(BJ) 11.1% on 14, r²SCAN-D4 15.0% on 14, B2GP-PLYP-D3(BJ) 5.4% on 14, CCSD(T) 1.2% on 14.", "On 16 measured thresholds of dissociative ionisation (of halomethanes, three hydrides and three carbonyls), ωB97M-V is off by a mean of 0.25 eV (2.1%), which passes the limit of 3% that was set beforehand, as do its trends. It had no case like this one, so this counts as unchecked.", "Vertical affinities and the other thresholds have no check of their own."], "check_of_the_search": "120 of these molecules, of up to 25 atoms, were drawn at random and calculated again from other starts, with twice the search. Of 63 main-group ones, 59 kept their ionisation energies and adiabatic affinity within 0.05 eV (about 0.5% of an ionisation energy), and in 1 a value changed by over 0.2 eV or only one search found the ion. Of 57 with a transition metal, 54 kept their ionisation energies and adiabatic affinity within 0.05 eV (about 0.5% of an ionisation energy), and in none a value changed by over 0.2 eV or only one search found the ion.", "check_in_a_second_code": "Psi4 1.11 repeated ωB97M-V's single points for 56 small molecules drawn at random, from its own first guess and with no search for the electronic state. Of 99 adiabatic ionisation energies and affinities, 88 agree within 0.02 eV (about 0.2% of an ionisation energy, or 1% of an affinity), and 9 differ by over 0.1 eV. In 8 of those Psi4's total energies are the higher, as they would be if it stopped in a higher state. The median difference is 0.3 meV. ", "doubts": ["One determinant may give only part of the spin–orbit lowering of the free Ru, so thresholds that produce it may be too high.", "One determinant may give only part of the spin–orbit lowering of the free Ru⁺, so thresholds that produce it may be too high.", "One determinant may give only part of the spin–orbit lowering of the free Ru⁻, so thresholds that produce it may be too high.", "Some of these results are doubtful; see the notes after them."], "ionisation": {"vertical_ionisation_energy": {"eV": {"ωB97M-V": 6.24, "PBE0-D3(BJ)": 6.15, "r²SCAN-D4": 6.16, "B2GP-PLYP-D3(BJ)": 6.41}, "agreement": "They agree on its sign, and span 0.26 eV (4% of ωB97M-V's).", "of_which_eV": {"spin–orbit": 0.0}}, "adiabatic_ionisation_energy": {"eV": {"ωB97M-V": 6.08, "PBE0-D3(BJ)": 6.06, "r²SCAN-D4": 6.09, "B2GP-PLYP-D3(BJ)": 6.34}, "agreement": "They agree on its sign, and span 0.28 eV (5% of ωB97M-V's).", "of_which_eV": {"zero-point": 0.05, "spin–orbit": 0.0}}, "the_ion's_relaxation_from_the_neutral's_structure_in_ωB97M-V_eV": -0.2, "the_orbital_that_is_emptied_in_ωB97M-V": {"percent_on": {"Ru 4d": 93}, "rms_radius_Å": 1.2, "without_that_electron_it_is_a": "doublet"}}, "attachment": {"adiabatic_electron_affinity": {"eV": {"ωB97M-V": 0.03, "PBE0-D3(BJ)": 0.14, "r²SCAN-D4": 0.18, "B2GP-PLYP-D3(BJ)": 0.11}, "agreement": "They leave its sign open, as one is within 0.05 eV of zero, and span 0.15 eV.", "of_which_eV": {"zero-point": 0.03, "spin–orbit": 0.0}}, "anion's_vertical_detachment_energy": {"eV": {"ωB97M-V": 0.01, "PBE0-D3(BJ)": 0.13, "r²SCAN-D4": 0.18, "B2GP-PLYP-D3(BJ)": 0.1}, "agreement": "They leave its sign open, as one is within 0.05 eV of zero, and span 0.17 eV.", "of_which_eV": {"spin–orbit": 0.0}}, "the_extra_electron's_orbital_in_the_relaxed_anion_in_ωB97M-V": {"percent_on": {"Ru 5s": 59, "C 2s": 4, "beyond the free atoms' filled and partly filled shells": 32}, "rms_radius_Å": 3.3, "without_that_electron_it_is_a": "singlet"}, "notes": ["At the neutral's structure, Ru(cod)⁻ isn't bound in these calculations, so no vertical affinity is given."]}, "breaking": {"a_threshold_is": "The least energy that an electron has to bring, for two parts at rest in their lowest forms. An ion can appear later than that, since no barrier or rate of breaking is calculated, and attachment happens only at the molecule's resonances, which aren't calculated either. A negative threshold means that the step gives out energy. To break a bond into neutrals or an ion pair, an electron usually has to excite the molecule first, which can take several eV more than the energy given. Only the breaks that are listed were calculated, and another, such as one within a ligand or the loss of H2 or HX, may need less.", "breaks": [{"parts": [{"species": "Ru", "name": "ruthenium atom", "spins": {"Ru": "quintet", "Ru⁺": "quartet", "Ru⁻": "quartet"}, "in_ωB97M-V_eV": {"adiabatic ionisation energy": 6.88, "adiabatic electron affinity": 0.95}}, {"species": "cod", "name": "1,5-cyclooctadiene", "spins": {"cod": "singlet", "cod⁺": "doublet"}, "in_ωB97M-V_eV": {"adiabatic ionisation energy": 8.54}, "notes": ["No form of cod⁻ was found that holds its electron and lies less than 1 eV above cod, in ωB97X-D3(BJ) and without zero-point energy."]}], "thresholds": [{"bond dissociation energy at 0 K": "Ru(cod) → Ru + cod", "eV": {"ωB97M-V": 2.89, "PBE0-D3(BJ)": 3.0, "r²SCAN-D4": 3.29, "B2GP-PLYP-D3(BJ)": 3.42}, "agreement": "They agree on its sign, and span 0.53 eV (18% of ωB97M-V's).", "of_which_eV": {"zero-point": -0.02, "spin–orbit": -0.03}}, {"dissociative ionisation": "e⁻ + Ru(cod) → Ru⁺ + cod + 2 e⁻", "eV": {"ωB97M-V": 9.77, "PBE0-D3(BJ)": 10.31, "r²SCAN-D4": 10.81, "B2GP-PLYP-D3(BJ)": 10.58}, "agreement": "They agree on its sign, and span 1.04 eV (11% of ωB97M-V's).", "of_which_eV": {"zero-point": -0.02, "spin–orbit": -0.18}, "dissociation_energy_of_Ru(cod)⁺_into_these_in_ωB97M-V_eV": 3.7}, {"dissociative ionisation": "e⁻ + Ru(cod) → Ru + cod⁺ + 2 e⁻", "eV": {"ωB97M-V": 11.43, "PBE0-D3(BJ)": 11.34, "r²SCAN-D4": 11.54, "B2GP-PLYP-D3(BJ)": 11.95}, "agreement": "They agree on its sign, and span 0.61 eV (5% of ωB97M-V's).", "of_which_eV": {"zero-point": -0.08, "spin–orbit": -0.03}, "dissociation_energy_of_Ru(cod)⁺_into_these_in_ωB97M-V_eV": 5.35}, {"dissociative attachment": "e⁻ + Ru(cod) → Ru⁻ + cod", "eV": {"ωB97M-V": 1.95, "PBE0-D3(BJ)": 2.23, "r²SCAN-D4": 2.45, "B2GP-PLYP-D3(BJ)": 2.56}, "agreement": "They agree on its sign, and span 0.61 eV (31% of ωB97M-V's).", "of_which_eV": {"zero-point": -0.02, "spin–orbit": -0.04}, "dissociation_energy_of_Ru(cod)⁻_into_these_in_ωB97M-V_eV": 1.97}, {"ion pair": "e⁻ + Ru(cod) → Ru⁻ + cod⁺ + e⁻", "eV": {"ωB97M-V": 10.48, "PBE0-D3(BJ)": 10.56, "r²SCAN-D4": 10.7, "B2GP-PLYP-D3(BJ)": 11.09}, "agreement": "They agree on its sign, and span 0.61 eV (6% of ωB97M-V's).", "of_which_eV": {"zero-point": -0.08, "spin–orbit": -0.04}}]}], "notes": ["In ωB97M-V the lowest dissociative ionisation here is e⁻ + Ru(cod) → Ru⁺ + cod + 2 e⁻, at 9.77 eV. It's the lowest in the other methods too."]}, "structures": [{"species": "Ru(cod)", "spin": "singlet", "in_ωB97X-D3(BJ)": {"parts": [{"part": "Ru", "count": 1, "Hirshfeld_charge_e": 0.34}, {"part": "cod", "count": 1, "distances_Å": {"Ru–C": [2.018, 2.018, 2.035, 2.035]}, "Hirshfeld_charge_e": -0.34}], "zero_point_energy_eV": 4.981, "atoms_Å": "Ru 0.000 0.000 0.000; C -1.795 2.212 0.951; C -2.017 1.031 1.916; C -0.893 0.011 1.810; C 0.511 0.325 1.942; C 1.006 1.744 2.229; C 1.313 2.497 0.919; C 0.504 1.940 -0.242; C -0.934 1.792 -0.240; H -1.314 3.056 1.473; H -2.765 2.595 0.598; H -2.954 0.515 1.648; H -2.146 1.386 2.956; H -1.185 -1.012 2.107; H 1.153 -0.480 2.336; H 0.250 2.285 2.820; H 1.907 1.707 2.861; H 2.379 2.367 0.668; H 1.155 3.585 1.039; H 0.968 2.101 -1.232; H -1.430 1.865 -1.222"}}, {"species": "Ru(cod)⁺", "spin": "doublet", "⟨S²⟩_in_ωB97M-V": 0.76, "spins_relaxed": ["doublet", "quartet"], "starts_relaxed": {"by the learned potential": 22, "by DFT": 3}, "in_ωB97X-D3(BJ)": {"parts": [{"part": "Ru", "count": 1, "Hirshfeld_charge_e": 0.64, "Hirshfeld_spin": 0.99}, {"part": "cod", "count": 1, "distances_Å": {"Ru–C": [2.075, 2.075, 2.089, 2.089]}, "Hirshfeld_charge_e": 0.36, "Hirshfeld_spin": 0.01}], "zero_point_energy_eV": 5.026, "atoms_Å": "Ru 0.000 0.000 0.000; C -0.553 2.432 1.713; C -1.464 1.302 2.229; C -0.954 -0.073 1.842; C 0.386 -0.514 1.988; C 1.495 0.324 2.610; C 2.286 1.100 1.540; C 1.430 1.465 0.342; C 0.137 2.043 0.412; H 0.207 2.704 2.459; H -1.150 3.338 1.545; H -2.474 1.417 1.808; H -1.585 1.359 3.325; H -1.724 -0.857 1.773; H 0.540 -1.604 2.001; H 1.060 1.003 3.356; H 2.176 -0.338 3.163; H 3.125 0.487 1.180; H 2.738 2.013 1.965; H 1.979 1.601 -0.603; H -0.212 2.565 -0.493"}}, {"species": "Ru(cod)⁻", "spin": "doublet", "⟨S²⟩_in_ωB97M-V": 0.75, "spins_relaxed": ["doublet", "quartet"], "starts_relaxed": {"by the learned potential": 28, "by DFT": 5}, "in_ωB97X-D3(BJ)": {"parts": [{"part": "Ru", "count": 1, "Hirshfeld_charge_e": -0.28, "Hirshfeld_spin": 0.86}, {"part": "cod", "count": 1, "distances_Å": {"Ru–C": [2.028, 2.028, 2.045, 2.045]}, "Hirshfeld_charge_e": -0.71, "Hirshfeld_spin": 0.14}], "zero_point_energy_eV": 4.955, "atoms_Å": "Ru 0.000 0.000 0.000; C -1.789 2.248 0.977; C -2.015 1.069 1.942; C -0.898 0.043 1.818; C 0.506 0.361 1.948; C 0.994 1.781 2.247; C 1.305 2.529 0.937; C 0.505 1.952 -0.221; C -0.934 1.807 -0.213; H -1.305 3.093 1.499; H -2.758 2.637 0.620; H -2.957 0.561 1.674; H -2.140 1.424 2.987; H -1.197 -0.974 2.126; H 1.153 -0.437 2.348; H 0.236 2.326 2.837; H 1.895 1.743 2.884; H 2.374 2.398 0.694; H 1.144 3.621 1.051; H 0.971 2.121 -1.208; H -1.438 1.883 -1.190"}}], "notes_on_the_results": {"doubts": ["ωB97M-V lies 0.54 eV outside the other functionals' range for e⁻ + Ru(cod) → Ru⁺ + cod + 2 e⁻, so the main value is unsure. In smaller compounds of transition metals where it did so, CCSD(T) usually lay towards the others.", "Ru(cod)⁻ holds its electron so weakly that more diffuse functions might bind it markedly more."]}, "run_times": ["ωB97X-D3(BJ) relaxations of a neutral species, with its vibrations, and its single points in four functionals and with spin–orbit coupling, and its ions at that structure, its Hartree–Fock orbitals and its dipole in small fields, in PySCF, 2 runs (20 to 21 atoms): 596 to 1,356 s each on 8 vCPUs (AMD EPYC, Intel Xeon).", "search over the ions' shapes, conformers and spins, with the learned potential OrbMol-v2, 2 runs (20 to 21 atoms): 85 to 112 s each on 4 vCPUs (AMD EPYC).", "ωB97X-D3(BJ) relaxations of a cation, with its vibrations, and its single points in four functionals and with spin–orbit coupling, in PySCF, 2 runs (20 to 21 atoms): 1,053 to 1,406 s each on 8 vCPUs (AMD EPYC).", "ωB97X-D3(BJ) relaxations of an anion, with its vibrations, and its single points in four functionals and with spin–orbit coupling, in PySCF (21 atoms): 2,339 s on 8 vCPUs (AMD EPYC).", "ωB97X-D3(BJ) relaxations of a neutral species, with its vibrations, and its single points in four functionals and with spin–orbit coupling, and its ions at that structure, its Hartree–Fock orbitals and its dipole in small fields, in PySCF (1 atoms): 232 s on 4 vCPUs (AMD EPYC).", "ωB97X-D3(BJ) relaxations of a cation, with its vibrations, and its single points in four functionals and with spin–orbit coupling, in PySCF (1 atoms): 106 s on 4 vCPUs (AMD EPYC).", "ωB97X-D3(BJ) relaxations of an anion, with its vibrations, and its single points in four functionals and with spin–orbit coupling, in PySCF (1 atoms): 84 s on 4 vCPUs (AMD EPYC).", "ωB97X-D3(BJ) relaxations of an anion, in PySCF (20 atoms): 167 s on 8 vCPUs (AMD EPYC)."]}